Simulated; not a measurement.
{"formula": "LaYCrN4", "space_group": "P2_1/m", "property": "Seebeck coefficient against doping and temperature", "of": {"carriers": "electrons"}, "method": {"name": "Boltzmann equation at a constant relaxation time, on r²SCAN's bands with spin–orbit coupling", "program": "The DFT code and BoltzTraP2 26.3.1", "known_error": "In our only tests with gaps over 1 eV in r²SCAN, on three oxides and TiCoSb, whose gaps reach 2.2 eV, it fell short of all 14 measured coefficients, typically by a third."}, "notes": ["BoltzTraP2 interpolated the bands from 222 k-points that symmetry leaves distinct, and misses further points near the edges by about 1 meV.", "Each mass is that of one parabolic band with as many electrons and the same conductivity or Seebeck coefficient.", "The values without an axis are for grains of all orientations side by side. In so low a symmetry the axes are the conductivity's principal ones, which are found anew at each doping and temperature.", "While one sign of carrier conducts, the coefficient depends on how the relaxation time changes with energy, and not on its length. The second set of values has scattering in proportion to the density of states, which in doped crystals missed measurements by more, nearly always falling short, and sometimes had the wrong sign.", "The highest power factor is sought among the dopings of 10¹⁷ to 10²¹ per cm³ that give the coefficient the carriers' own sign, and leave the Fermi level within 0.5 eV of the gap.", "Doping only moves the Fermi level in the static crystal's bands, which is crude at 10²¹ per cm³. Phonon drag and polarons are left out, and whether the crystal can be so doped or so heated isn't calculated.", "The remaining notes are on the crystal's structure and ground state.", "The gap in r²SCAN is typically 20 to 30% too narrow, by our tests."], "caution": "Some of these results are doubtful; see the notes after them.", "values": {"net_doping_per_cm3": [1e+18, 1e+19, 1e+20, 1e+21], "seebeck_coefficient_microvolt_per_K": {"300 K": [-620, -422, -225, -60], "600 K": [-688, -490, -292, -104], "900 K": [-726, -528, -330, -137]}, "seebeck_coefficient_with_scattering_by_density_of_states_microvolt_per_K": {"300 K": [-599, -401, -207, -44], "600 K": [-664, -466, -268, -80], "900 K": [-697, -499, -301, -104]}, "seebeck_coefficient_by_axis_microvolt_per_K": {"best conducting": {"300 K": [-609, -411, -215, -54], "600 K": [-677, -479, -282, -97], "900 K": [-715, -517, -319, -127]}, "second": {"300 K": [-630, -432, -235, -61], "600 K": [-695, -496, -298, -105], "900 K": [-730, -531, -333, -138]}, "third": {"300 K": [-646, -447, -250, -72], "600 K": [-715, -517, -318, -124], "900 K": [-756, -557, -359, -165]}}, "conductivity_over_relaxation_time_1e18_per_ohm_m_s": {"300 K": [0.015, 0.15, 1.6, 16], "600 K": [0.016, 0.16, 1.6, 16], "900 K": [0.015, 0.15, 1.5, 14]}, "conductivity_over_relaxation_time_by_axis_1e18_per_ohm_m_s": {"best conducting": {"300 K": [0.027, 0.27, 2.7, 24], "600 K": [0.025, 0.25, 2.5, 23], "900 K": [0.023, 0.23, 2.3, 20]}, "second": {"300 K": [0.015, 0.15, 1.5, 18], "600 K": [0.016, 0.16, 1.6, 17], "900 K": [0.016, 0.16, 1.6, 15]}, "third": {"300 K": [0.0048, 0.048, 0.51, 7.3], "600 K": [0.0061, 0.061, 0.63, 7.3], "900 K": [0.0067, 0.067, 0.68, 7.2]}}, "undoped_seebeck_coefficient_microvolt_per_K": {"900 K": -131}, "undoped_seebeck_coefficient_with_scattering_by_density_of_states_microvolt_per_K": {"900 K": -257}, "undoped_seebeck_coefficient_by_axis_microvolt_per_K": {"best conducting": {"900 K": 130}, "second": {"900 K": -744}, "third": {"900 K": -324}}, "undoped_conductivity_over_relaxation_time_1e18_per_ohm_m_s": {"900 K": 0.00038}, "undoped_conductivity_over_relaxation_time_by_axis_1e18_per_ohm_m_s": {"best conducting": {"900 K": 0.00073}, "second": {"900 K": 0.00026}, "third": {"900 K": 0.00015}}, "undoped_carriers_of_each_sign_per_cm3": {"900 K": 1.4e+16}, "fermi_level_above_the_conduction_band_bottom_eV": {"300 K": [-0.13, -0.07, 0.0, 0.14], "600 K": [-0.3, -0.18, -0.05, 0.13], "900 K": [-0.49, -0.31, -0.12, 0.11]}, "conductivity_mass_in_electron_masses": {"300 K": [1.8, 1.8, 1.8, 1.7], "600 K": [1.8, 1.8, 1.8, 1.8], "900 K": [1.9, 1.9, 1.9, 2.0]}, "seebeck_mass_in_electron_masses": {"300 K": [2.7, 2.7, 2.6, 2.0], "600 K": [2.3, 2.3, 2.2, 1.9], "900 K": [2.0, 2.0, 2.0, 1.8]}, "highest_power_factor_over_relaxation_time_1e10_W_per_m_K2_s": {"300 K": 9.0, "600 K": 20, "900 K": 28}, "doping_at_that_power_factor_per_cm3": {"300 K": 2e+20, "600 K": 5e+20, "900 K": 7e+20}, "seebeck_coefficient_at_that_power_factor_microvolt_per_K": {"300 K": -153, "600 K": -164, "900 K": -171}, "gap_of_these_bands_eV": 1.65}, "structure": {"cell": {"a": 5.566, "b": 5.528, "c": 6.913, "beta": 108.19}, "sites": [["La", "2e", 0.218, 0.25, 0.4316], ["Y", "2e", 0.2937, 0.25, 0.9618], ["Cr", "2e", 0.7397, 0.25, 0.8119], ["N", "2e", 0.9143, 0.25, 0.0602], ["N", "2e", 0.9383, 0.25, 0.6618], ["N", "4f", 0.4651, 0.5067, 0.2418]], "relaxed_in": "r²SCAN", "starting_structure": "a calculated one from the Alexandria database"}, "ground_state": {"method": "r²SCAN", "program": "dft", "energy_above_hull_meV_per_atom": 44, "magnetic_order": "none"}, "notes_on_the_results": {"notes": ["The bands have a gap of 1.65 eV, against a gap of 1.65 eV without spin–orbit coupling. r²SCAN puts empty f bands too low and filled ones too high, so these results would be unreliable if the narrow f bands of La lay near a band edge, which this calculation doesn't tell.", "Within 0.3 eV of their bottom, the conduction bands have minima at Γ (one valley).", "The undoped values hang on the gap, and the coefficient above all on the assumption that electrons and holes have the same relaxation time. At 900 K they hold only for a perfect crystal, since a real one's defects can outnumber so few carriers. At 900 K the coefficient can be tens of μV/K off, since the sums count no state over 18 kT from the Fermi level. At 300 and 600 K the gap is too wide for the sums to give them."]}, "run_times": {"this_property": ["r²SCAN+SOC single point with band energies, 3 runs (14 atoms, 48 k-points): from 22 s (bands at 35 k-points) to 67 s (bands at 160 k-points) on 16 vCPUs (Intel Xeon), summing to 1.9 min.", "BoltzTraP2, band interpolation and Boltzmann transport (14 atoms, 11 bands, 222 irreducible k-points): 4 s on 4 vCPUs (AMD EPYC).", "BoltzTraP2, band interpolation and search for valleys (14 atoms, 11 bands, 222 irreducible k-points): 3 s on 4 vCPUs (AMD EPYC).", "Together these used 32 vCPU-minutes."]}}